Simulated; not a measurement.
{"formula": "C9H8AgN5O3S2", "space_group": "P2_1", "property": "relaxed structure and formation energy", "method": {"name": "r²SCAN+rVV10", "program": "dft", "known_error": "On molecular and organic crystals with hydrogen in our tests, none with a Hubbard U, it put 14 formation energies 0.1 eV per atom below their measured enthalpies, and made volumes 5% too small, on average. Its competing phases and elements may have used any of our builds. Put on one zero, their energies agreed within 0.13 meV per atom in nine of ten, but about one magnetic run in fifty ended in another state."}, "notes": ["The hull is built from a list of measured and predicted phases of these elements, in the same method. Most of those were relaxed by a learned potential and then loosely by DFT, which in a few left the potential's cell as it was.", "In our tests the cohesive energies of 22 transition metals missed by 0.4 eV per atom on average, and a compound carries its elements' errors in proportion.", "The formation energy leaves out zero-point energy, which matters with so much hydrogen.", "An organic compound can lie far above the hull and still keep, since its bonds change only over high barriers.", "The groups are judged by their atoms' distances, and leave out bonds to metals.", "A label such as C1 counts that element's sites, in the structure's order.", "The formation energy is relative to fcc Ag, graphite, O₂ molecules, N₂ molecules, H₂ molecules and orthorhombic S₈.", "Our list of phases has no other structure of this formula, so none was compared.", "r²SCAN+rVV10 puts Cu's and Ag's filled d levels too high, so such a compound's gap is typically 0.6 to 1.1 eV too narrow, and can close."], "structure": {"cell": {"a": 7.182, "b": 8.708, "c": 9.999, "beta": 106.31}, "sites": [["Ag", "2a", 0.1482, 0.0006, 0.0346], ["C", "2a", 0.0482, 0.2157, 0.7665], ["C", "2a", 0.0936, 0.4814, 0.2893], ["C", "2a", 0.1073, 0.6704, 0.4605], ["C", "2a", 0.1572, 0.524, 0.428], ["C", "2a", 0.2149, 0.5013, 0.8098], ["C", "2a", 0.3276, 0.6655, 0.0503], ["C", "2a", 0.4345, 0.772, 0.2657], ["C", "2a", 0.4544, 0.0295, 0.7851], ["C", "2a", 0.4527, 0.1431, 0.6875], ["O", "2a", 0.2268, 0.1047, 0.3449], ["O", "2a", 0.3918, 0.1523, 0.1968], ["O", "2a", 0.4709, 0.2634, 0.3992], ["N", "2a", -0.0062, 0.2668, 0.6365], ["N", "2a", 0.0118, 0.075, 0.8091], ["N", "2a", 0.3248, 0.7855, 0.1336], ["N", "2a", 0.3636, 0.1735, 0.3151], ["N", "2a", 0.4356, 0.5402, 0.0832], ["H", "2a", 0.1247, 0.3693, 0.2544], ["H", "2a", 0.1507, 0.7138, 0.5665], ["H", "2a", 0.1113, 0.4929, 0.7067], ["H", "2a", 0.2412, 0.4453, 0.5052], ["H", "2a", 0.3638, 0.5117, 0.8048], ["H", "2a", 0.3696, 0.9251, 0.7583], ["H", "2a", 0.3684, 0.1322, 0.5797], ["H", "2a", 0.4267, 0.8664, 0.3349], ["S", "2a", 0.1545, 0.6738, 0.8869], ["S", "2a", 0.1882, 0.3287, 0.9037]], "relaxed_in": "r²SCAN+rVV10", "before_relaxation": {"source": "a measured one from the Crystallography Open Database", "space_group": "P2_1", "cell": {"a": 7.431, "b": 8.826, "c": 10.21, "beta": 106.56}, "sites": [["Ag", "2a", 0.1477, 0, 0.0407], ["C", "2a", 0.0565, 0.2168, 0.7739], ["C", "2a", 0.0813, 0.4861, 0.2805], ["C", "2a", 0.0978, 0.6704, 0.447], ["C", "2a", 0.1437, 0.5277, 0.416], ["C", "2a", 0.2201, 0.498, 0.8168], ["C", "2a", 0.3277, 0.6637, 0.0539], ["C", "2a", 0.4303, 0.7712, 0.2614], ["C", "2a", 0.4597, 0.034, 0.7834], ["C", "2a", 0.4602, 0.1486, 0.6919], ["O", "2a", 0.227, 0.1129, 0.3389], ["O", "2a", 0.389, 0.1509, 0.198], ["O", "2a", 0.4688, 0.2554, 0.3954], ["N", "2a", 0.0026, 0.2661, 0.6457], ["N", "2a", 0.0218, 0.0781, 0.8165], ["N", "2a", 0.322, 0.7829, 0.1329], ["N", "2a", 0.363, 0.1717, 0.3118], ["N", "2a", 0.4317, 0.5412, 0.0858], ["H", "2a", 0.1119, 0.3903, 0.2554], ["H", "2a", 0.1389, 0.7022, 0.5375], ["H", "2a", 0.1419, 0.4903, 0.7231], ["H", "2a", 0.2133, 0.4622, 0.4828], ["H", "2a", 0.3497, 0.504, 0.815], ["H", "2a", 0.383, 0.95, 0.7545], ["H", "2a", 0.388, 0.1422, 0.6012], ["H", "2a", 0.4309, 0.8504, 0.3216], ["S", "2a", 0.1611, 0.6698, 0.8909], ["S", "2a", 0.1902, 0.3302, 0.9076]]}}, "values": {"formation_energy_eV_per_atom": -0.026, "energy_above_hull_meV_per_atom": 398, "cohesive_energy_eV_per_atom": 4.67, "band_gap_eV": 2.82, "gap_is_direct": false, "least_direct_gap_eV": 2.86, "density_g_per_cm3": 2.25, "volume_Å3_per_atom": 10.72, "magnetic_order": "none", "covalent_groups_of_non_metals_per_formula_unit": {"C9H8N4S2": 1, "NO3": 1}, "dimensions_of_bonding": 1, "is_polar": true, "nearest_neighbours_Å": {"C–H": 1.08, "O–N": 1.24, "C–N": 1.32, "C–S": 1.75, "Ag–N": 2.29}, "neighbours": {"Ag": "2 N at 2.29 and 2.32 Å, 1 O at 2.42 Å and 2 S at 2.93 and 3.05 Å [distorted AgN₂OS₂ square pyramid; 1 more O at 3.13 Å]", "C1 and C6": "2 N at 1.32 to 1.35 Å (126 to 127° apart) and 1 S at 1.75 to 1.76 Å", "C2, C3, C7 and C8": "1 H at 1.08 to 1.09 Å, 1 N at 1.33 to 1.34 Å and 1 C at 1.38 to 1.39 Å (N–C–C 122°)", "C4 and C9": "1 H at 1.08 Å and 2 C at 1.38 to 1.39 Å (C–C–C 117°)", "C5": "2 H at 1.09 Å (112° apart) and 2 S at 1.80 and 1.81 Å (S–C–S 113°)", "O1 and O3": "1 N at 1.24 to 1.26 Å", "O2": "1 N at 1.27 Å and 1 Ag at 2.42 Å (N–O–Ag 115°)", "N1 and N5": "2 C at 1.32 to 1.33 Å (116 to 117° apart)", "N2 and N3": "2 C at 1.34 to 1.35 Å (116° apart) and 1 Ag at 2.29 to 2.32 Å", "N4": "3 O (1 at 1.24, 1 at 1.26 and 1 at 1.27 Å)", "H1, H2, H3, H4, H5, H6, H7 and H8": "1 C at 1.08 to 1.09 Å", "S1 and S2": "2 C at 1.75 to 1.81 Å (100° apart) and 1 Ag at 2.93 to 3.05 Å"}, "shortest_distances_of_other_pairs_Å": {"Ag–C": 3.18}, "lowest_mixture_of_other_formulas": [{"formula": "NH4CH2O2N", "space_group": "Ibam", "share_of_atoms": 0.393, "formation_energy_eV_per_atom": -0.731, "structure_is_from": "the Materials Project"}, {"formula": "C", "share_of_atoms": 0.286}, {"formula": "(NH4)2SO4", "space_group": "Pna2_1", "share_of_atoms": 0.134, "formation_energy_eV_per_atom": -0.92, "structure_is_from": "the Materials Project"}, {"formula": "N2", "space_group": "P4_2/mnm", "share_of_atoms": 0.089, "formation_energy_eV_per_atom": -0.047, "structure_is_from": "the Materials Project"}, {"formula": "AgS2", "space_group": "Pa-3", "share_of_atoms": 0.089, "formation_energy_eV_per_atom": -0.093, "structure_is_by_analogy": true}, {"formula": "Ag2S", "space_group": "P2_1/c", "share_of_atoms": 0.009, "formation_energy_eV_per_atom": -0.107, "structure_is_from": "the Materials Project"}], "energy_above_that_mixture_meV_per_atom": 398}, "measured": ["Measured at an unlisted temperature: a = 7.431 Å, b = 8.826 Å, c = 10.210 Å and β = 106.56° (Zheng et al., Dalton Transactions, 2003; COD 7031172). The relaxed volume is 6.5% smaller. In the measured cell, the relaxed fractional coordinates put every atom but H within 0.14 Å of its measured place, and every H within 0.31 Å. A measured place of H is often rough, above all where it was found with X-rays, which hardly see H and put it too near the atom that it is bonded to."], "notes_on_the_results": {"notes": ["DFT reaches this structure both by itself and after a learned potential has taken the relaxation's first steps. No distortion of lower symmetry was looked for, except any that an order of spins or orbitals brings, so the crystal may be unstable against one.", "Its volume ends 6% smaller than in the measured structure from which it began. The calculation leaves out thermal and zero-point expansion.", "Through its 1 O and 2 S, Ag shares a corner with 1 N. Through its 3 O, N4 shares a corner with 1 Ag. That count leaves out C.", "The strongest bonds, judged by their lengths, form chains, and the shortest contact between those is O–H at 2.14 Å. Between atoms other than H it is C–O at 3.07 Å.", "No moments survive from a start with parallel spins.", "The band gap is indirect, from the zone-boundary point k = (0, 0, 0.5) to a point near k = (0.33, 0, −0.33). The least direct gap lies at Γ. Here k is in the reciprocal axes of the conventional cell."]}, "run_times": {"relaxation_and_ground_state": ["The learned potential PET-MAD, first guess at the structure, which DFT may not use (56 atoms): 26 s on 4 vCPUs (Intel Xeon).", "r²SCAN+rVV10 single point, 2 runs (56 atoms, 20 k-points, spin-polarised): 24 to 34 s each on 16 vCPUs (AMD EPYC).", "r²SCAN+rVV10 relaxation, 3 runs (56 atoms): from 35 s (72 k-points, 2 steps) to 67 s (20 k-points, 14 steps) on 16 vCPUs (AMD EPYC), summing to 2.3 min.", "r²SCAN+rVV10 single point with band energies, 3 runs (56 atoms, 20 k-points): from 20 s (bands at 10 k-points) to 79 s (bands at 70 k-points) on 16 vCPUs (AMD EPYC), summing to 2.2 min.", "Together these used 89 vCPU-minutes."]}}